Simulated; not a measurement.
{"formula": "Mg2TiTaN4", "space_group": "P2/m", "property": "plasma frequency and Fermi velocity", "method": {"name": "r²SCAN", "program": "The DFT code and BoltzTraP2 26.3.1", "known_error": "In our tests on 28 metals, its plasma frequencies missed the measured ones by 13% in the median and were mostly too high, most of all in the magnets Fe and FeSn, at 1.7 and 2.6 times the measured."}, "notes": ["BoltzTraP2 interpolated the bands from 660 irreducible k-points. The sums over the Fermi surface are at 300 K, without spin–orbit coupling. The plasma frequency is Drude's, unscreened. All electrons are taken to have one mean free path λ, which isn't calculated. Correlations that make electrons heavier are left out."], "values": {"plasma_frequency_eV": 4.17, "rms_fermi_velocity_1e5_m_per_s": 5.15, "resistivity_times_mean_free_path_1e-16_ohm_m2": 15.3, "lowest_plasma_frequency_eV": 2.91, "highest_plasma_frequency_eV": 4.85, "resistivity_times_mean_free_path_along_best_axis_1e-16_ohm_m2": 11.8, "resistivity_times_mean_free_path_along_worst_axis_1e-16_ohm_m2": 28.5}, "structure": {"cell": {"a": 5.253, "b": 3.037, "c": 5.357, "beta": 108.99}, "sites": [["Mg", "1a", 0, 0, 0], ["Mg", "1e", 0.5, 0.5, 0], ["Ti", "1f", 0, 0.5, 0.5], ["Ta", "1g", 0.5, 0, 0.5], ["N", "2m", 0.2454, 0, 0.7345], ["N", "2n", 0.2538, 0.5, 0.2616]], "relaxed_in": "r²SCAN", "starting_structure": "a calculated one from the Alexandria database"}, "ground_state": {"method": "r²SCAN", "program": "dft", "energy_above_hull_meV_per_atom": 37, "magnetic_order": "none"}, "notes_on_the_results": {"notes": ["The plasma frequency is 4.85 eV along b, 4.50 at 2° from a and 2.91 at 2° from the normal to the ab plane, with a root mean square of 4.17. On their own k-mesh, these sums have 0.25 states per eV and atom at the Fermi level.", "The resistivity times λ is 11.8 × 10⁻¹⁶ Ω m² along b, 13.1 at 2° from a and 28.5 at 2° from the normal to the ab plane, with a harmonic mean of 15.3."]}, "run_times": {"this_property": ["r²SCAN single point with band energies, 3 runs (8 atoms, 560 k-points): from 9 s (bands at 273 k-points) to 17 s (bands at 320 k-points) on 16 vCPUs, summing to 36 s.", "BoltzTraP2, band interpolation and Boltzmann transport, 2 runs (8 atoms, 3 bands): 5 s (273 irreducible k-points) and 6 s (660 irreducible k-points) on 4 vCPUs (AMD EPYC).", "Together these used 10 vCPU-minutes."]}}